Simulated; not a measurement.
{"formula": "YTi2Ga2", "space_group": "I4/mmm", "property": "magnetic ground state among collinear orders", "method": {"name": "r²SCAN", "program": "dft", "known_error": "On metals with no moment on V to Ni or in an f shell in our tests, it told rightly whether a magnet has a net moment or is an antiferromagnet in 4 of 7, gave moments to 7 of 18 that have no magnetic order, and made weak magnets' moments several times too large. Its competing phases and elements may have used any of our builds. Put on one zero, their energies agreed within 0.13 meV per atom in nine of ten, but about one magnetic run in fifty ended in another state."}, "notes": ["The moments are spins alone, and a site's is that within a sphere whose radius is about 0.4 of its atom's shortest bond.", "r²SCAN can give a metal moments that are too large, or that the real one lacks, and can choose the wrong order."], "caution": "Some of these results are doubtful; see the notes after them.", "structure": {"cell": {"a": 4.035, "c": 12.081}, "sites": [["Y", "2a", 0, 0, 0], ["Ti", "4d", 0, 0.5, 0.25], ["Ga", "4e", 0, 0, 0.3976]], "relaxed_in": "r²SCAN", "starting_structure": "a calculated one from the Alexandria database"}, "values": {"magnetic_order": "antiferromagnetic", "kind_of_order_is_decided_in_this_method": false, "net_moment_μB_per_formula_unit": 0.0, "site_moments_μB": {"Ti": [0.86, -0.86]}, "list_of_orders": [{"order": "the ground state's order (spins opposed in none of the Ti–Ti pairs at 2.86 Å and all at 6.02 Å)", "energy_meV_per_magnetic_atom": -4.0}, {"order": "spins opposed in none of the Ti–Ti pairs at 2.86 Å and half at 6.02 Å", "energy_meV_per_magnetic_atom": -3.7}, {"order": "parallel spins", "energy_meV_per_magnetic_atom": 0}, {"order": "spins opposed in 1/4 of the Ti–Ti pairs at 2.86 Å and all at 6.02 Å", "energy_meV_per_magnetic_atom": 12.7}]}, "ground_state": {"method": "r²SCAN", "program": "dft", "energy_above_hull_meV_per_atom": 63}, "notes_on_the_results": {"notes": ["By their coarse meshes of k-points, the list's energies can be several meV off.", "The magnetic order is undecided, since the lowest states are too close to rank with confidence. One of them has a net moment of 2.2 μB per formula unit, and the values are for another. Spins are parallel out to 5.71 Å, and opposed in all of the Ti–Ti pairs at 6.04 Å and in none at 6.38 Å. The spins form alternating (001) layers, 6.0 Å apart.", "This is the lowest state found from 12 collinear starts. The list's distances and energies, per Ti, are from rougher runs with fewer k-points, on the structure relaxed from parallel spins. With the two compared states relaxed and with the full k-points, this state lies 1.4 meV per Ti below parallel spins. The list leaves out further states, from +23 up."]}}